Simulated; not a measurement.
{"formula": "ZrTi2Pt4Sb4", "space_group": "I-42m", "property": "Seebeck coefficient against doping and temperature", "of": {"carriers": "electrons"}, "method": {"name": "Boltzmann equation at a constant relaxation time, on HSE06's bands with spin–orbit coupling, as our own script fitted them to its levels and r²SCAN's", "program": "The DFT code and BoltzTraP2 26.3.1", "known_error": "In our tests on 16 doped crystals with gaps under 1 eV in r²SCAN, it missed 66 measured coefficients by 20 μV/K in the median, and nine in ten by under 70."}, "notes": ["BoltzTraP2 interpolated the bands from 247 k-points that symmetry leaves distinct, and misses further points near the edges by about 1 meV.", "In an intermetallic compound of a transition metal, HSE06 can make the gap far too wide.", "Each mass is that of one parabolic band with as many electrons and the same conductivity or Seebeck coefficient.", "The values without an axis are for grains of all orientations side by side.", "While one sign of carrier conducts, the coefficient depends on how the relaxation time changes with energy, and not on its length. The second set of values has scattering in proportion to the density of states, which in doped crystals missed measurements by more, nearly always falling short, and sometimes had the wrong sign.", "Doping only moves the Fermi level in the static crystal's bands, which is crude at 10²¹ per cm³. Phonon drag and polarons are left out, and whether the crystal can be so doped or so heated isn't calculated.", "The remaining notes are on the crystal's structure and ground state.", "With spin–orbit coupling a gap in r²SCAN is usually too narrow, so it needn't be nearer the real one than the gap without."], "caution": "Some of these results are doubtful; see the notes after them.", "values": {"net_doping_per_cm3": [1e+18, 1e+19, 1e+20, 1e+21], "seebeck_coefficient_microvolt_per_K": {"300 K": [-587, -390, -207, -67], "600 K": [-689, -491, -296, -126], "900 K": [-738, -548, -352, -168]}, "seebeck_coefficient_with_scattering_by_density_of_states_microvolt_per_K": {"300 K": [-519, -324, -153, -21], "600 K": [-621, -423, -230, -60], "900 K": [-669, -476, -280, -96]}, "seebeck_coefficient_by_axis_microvolt_per_K": {"a": {"300 K": [-586, -390, -207, -78], "600 K": [-701, -503, -310, -145], "900 K": [-753, -567, -371, -189]}, "c": {"300 K": [-587, -391, -206, -59], "600 K": [-680, -482, -287, -111], "900 K": [-726, -532, -335, -149]}}, "conductivity_over_relaxation_time_1e18_per_ohm_m_s": {"300 K": [0.022, 0.21, 2.1, 20], "600 K": [0.02, 0.2, 2.0, 18], "900 K": [0.017, 0.17, 1.7, 15]}, "conductivity_over_relaxation_time_by_axis_1e18_per_ohm_m_s": {"a": {"300 K": [0.013, 0.13, 1.3, 13], "600 K": [0.013, 0.13, 1.3, 12], "900 K": [0.012, 0.12, 1.2, 11]}, "c": {"300 K": [0.039, 0.38, 3.8, 35], "600 K": [0.035, 0.35, 3.5, 30], "900 K": [0.028, 0.28, 2.7, 23]}}, "undoped_seebeck_coefficient_microvolt_per_K": {"900 K": 28}, "undoped_seebeck_coefficient_with_scattering_by_density_of_states_microvolt_per_K": {"900 K": -110}, "undoped_seebeck_coefficient_by_axis_microvolt_per_K": {"a": {"900 K": 228}, "c": {"900 K": -241}}, "undoped_conductivity_over_relaxation_time_1e18_per_ohm_m_s": {"900 K": 0.0022}, "undoped_conductivity_over_relaxation_time_by_axis_1e18_per_ohm_m_s": {"a": {"900 K": 0.0019}, "c": {"900 K": 0.0028}}, "undoped_carriers_of_each_sign_per_cm3": {"900 K": 6.3e+16}, "fermi_level_above_the_conduction_band_bottom_eV": {"300 K": [-0.11, -0.05, 0.02, 0.16], "600 K": [-0.28, -0.16, -0.03, 0.14], "900 K": [-0.48, -0.3, -0.12, 0.09]}, "conductivity_mass_in_electron_masses": {"300 K": [1.3, 1.3, 1.3, 1.4], "600 K": [1.4, 1.4, 1.4, 1.6], "900 K": [1.7, 1.7, 1.7, 1.9]}, "seebeck_mass_in_electron_masses": {"300 K": [2.1, 2.1, 2.2, 2.3], "600 K": [2.3, 2.3, 2.3, 2.4], "900 K": [2.4, 2.4, 2.4, 2.4]}, "highest_power_factor_over_relaxation_time_1e10_W_per_m_K2_s": {"300 K": 11, "600 K": 29, "900 K": 42}, "doping_at_that_power_factor_per_cm3": {"300 K": 3e+20, "600 K": 8e+20, "900 K": 1e+21}, "seebeck_coefficient_at_that_power_factor_microvolt_per_K": {"300 K": -128, "600 K": -138, "900 K": -168}, "gap_of_these_bands_eV": 1.4}, "structure": {"cell": {"a": 6.278, "c": 12.281}, "sites": [["Zr", "2a", 0, 0, 0], ["Ti", "4d", 0, 0.5, 0.25], ["Pt", "8i", 0.2372, 0.2372, 0.1345], ["Sb", "4c", 0, 0.5, 0], ["Sb", "4e", 0, 0, 0.266]], "relaxed_in": "r²SCAN", "starting_structure": "a calculated one from the Open Quantum Materials Database"}, "ground_state": {"method": "r²SCAN", "program": "dft", "energy_above_hull_meV_per_atom": 11, "magnetic_order": "none"}, "notes_on_the_results": {"notes": ["The bands are r²SCAN's, corrected by a fit to HSE06's own levels at 47 k-points. Near the edges the fit misses a point that is left out of it by about 20 meV, on average.", "The bands have a gap of 1.40 eV, against a gap of 0.91 eV in r²SCAN with spin–orbit coupling.", "Within 0.3 eV of their bottom, the conduction bands have minima at a point near k = (0.13, 0.13, 1) (4 valleys, in one spin–orbit branch), at the zone-boundary point k = (0, 0, 1) (one valley, in one spin–orbit branch, 0.02 eV higher), at the zone-boundary point k = (0, 0, 1) (one valley, 0.06 eV higher), at the zone-boundary point k = (0, 0, 1) (one valley, 0.18 eV higher) and further off at other points. Here k is in the reciprocal axes of the conventional cell. Near the conduction band's bottom the fit misses one of HSE06's own levels by 77 meV, so a valley there may be only the fit's, and the electrons' masses and coefficients may be well off. Valleys with a barrier of under 15 meV between them count as one. Where the coupling parts the spins, a valley that is named for a point may lie beside it.", "The undoped values hang on the gap, and the coefficient above all on the assumption that electrons and holes have the same relaxation time. At 900 K the two sets disagree even in its sign, so the bands alone don't settle it. At 900 K they hold only for a perfect crystal, since a real one's defects can outnumber so few carriers. At 300 and 600 K the gap is too wide for the sums to give them.", "The highest power factor is sought among the dopings of 10¹⁷ to 10²¹ per cm³ that give the coefficient the carriers' own sign, and leave the Fermi level within 0.5 eV of the gap. At 900 K it is still rising at one of those limits.", "The remaining notes are on the crystal's structure and ground state.", "Without spin–orbit coupling, a narrow gap in r²SCAN of a compound of Sb, Te, Hg or Tl can be too wide as well as too narrow."]}, "run_times": {"this_property": ["r²SCAN+SOC single point with band energies, 6 runs (11 atoms, 36 k-points): from 13 s (bands at 15 k-points) to 63 s (bands at 83 k-points) on 16 vCPUs, summing to 3.2 min.", "r²SCAN+SOC single point with band energies, 2 runs (11 atoms, 36 k-points): 25 s (bands at 4 k-points) and 26 s (bands at 5 k-points) on 4 vCPUs (AMD EPYC).", "Gaussian-process model of a hybrid's correction to the bands, 4 runs: 1 to 5 s each on 4 vCPUs (AMD EPYC), summing to 10 s.", "HSE06+SOC single point with band energies, 4 runs (11 atoms, 16 k-points, light settings): from 2.3 min (bands at 12 k-points) to 3.1 min (bands at 9 k-points) on 16 vCPUs (AMD EPYC), summing to 11 min.", "BoltzTraP2, band interpolation and Boltzmann transport (11 atoms, 30 bands, 247 irreducible k-points): 18 s on 4 vCPUs (AMD EPYC).", "BoltzTraP2, band interpolation and search for valleys (11 atoms, 30 bands, 247 irreducible k-points): 16 s on 4 vCPUs (AMD EPYC).", "Together these used 3.9 vCPU-hours."]}}